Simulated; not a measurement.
{"formula": "PtAu3In2", "space_group": "C2/m", "property": "optical response and colour of a metal", "method": {"name": "r²SCAN", "program": "dft", "known_error": "In our tests on 21 metals, its reflectance near 633 nm missed the measured one by 4 percentage points in the median, but by 19 to 28 in copper, TiN and AuAl₂, and in an earlier test by 38 in VN."}, "notes": ["The spectrum is that of independent particles, without local fields or spin–orbit coupling. The free electrons' damping isn't calculated, but taken as 0.1 eV. The transitions between bands are smeared by 0.1 eV, and their lifetimes, which would smooth peaks and dips, are left out.", "A reflectance is a flat surface's at normal incidence, and the colour is that of its mirror reflection in daylight. They and ε are means over polarisations. The film is free-standing and has that mean ε, and the sunlight is AM1.5G. The sphere is far smaller than the wavelength, and a value for a range is a mean over photon energy.", "r²SCAN puts the filled d bands of Au too high, so any transitions from them begin too low, in a true metal by some tenths of an eV.", "The lowest plasmon is taken as the first energy at which ε₁ rises through zero with an ε₂ under 2, or under 5 if that zero is sharp. The strongest peak of energy loss can lie far higher. Over 8 eV ε₁ often grazes zero, so the plasmon can be many eV wide, and another zero could have counted. Its energy hasn't been tested against measurement."], "structure": {"cell": {"a": 13.43, "b": 3.426, "c": 10.647, "beta": 109.41}, "sites": [["Pt", "4i", 0.1074, 0, 0.0206], ["Au", "4i", 0.0632, 0, 0.405], ["Au", "4i", 0.2763, 0, 0.6195], ["Au", "4i", 0.3857, 0, 0.3548], ["In", "4i", 0.2286, 0, 0.8608], ["In", "4i", 0.4801, 0, 0.8265]], "relaxed_in": "r²SCAN", "starting_structure": "a calculated one from the Alexandria database"}, "values": {"unscreened_plasma_energy_of_free_electrons_eV": 5.81, "least_unscreened_plasma_energy_over_polarisations_eV": 5.43, "polarisation_of_plasmon_and_onset": "in the direction in which the crystal conducts best", "lowest_plasmon_eV": 10.99, "interband_onset_eV": null, "reflectance_percent": {"450 nm": 62, "550 nm": 70, "633 nm": 77, "650 nm": 77}, "permittivity_at_633_nm": {"ε1": -18, "ε2": 14}, "interband_ε2": {"0.5 eV": 134, "0.75 eV": 85, "1 eV": 48, "1.25 eV": 33, "1.5 eV": 22, "2 eV": 13, "3 eV": 7.6, "5 eV": 5.6}, "plasmonic_quality_−ε1/ε2_at_633_nm": 1.3, "colour_CIELAB": {"L*": 88, "a*": 2, "b*": 8, "C*": 8}, "sunlight_absorbed_by_an_opaque_piece_percent": 24, "daylight_through_a_10_nm_film_percent": 30, "width_of_hyperbolic_range_eV": 0.0, "absorption_of_a_small_sphere_in_water_um2_per_um3": {"400 to 700 nm": 21, "700 to 1350 nm": 2.6}, "mean_interband_ε2_from_800_to_2500_nm": 59}, "ground_state": {"method": "r²SCAN", "program": "dft", "energy_above_hull_meV_per_atom": 73, "magnetic_order": "none"}, "notes_on_the_results": {"notes": ["The free electrons' plasma energy is 5.81 eV (6.3 at 54° from a, 5.7 along b and 5.4 at 34° from c). The plasmon is given for light polarised in the direction in which the crystal conducts best. With the transitions between bands, the lowest plasmon lies at 10.99 eV, where that polarisation's ε₁ rises through zero and ε₂, with the free electrons' part, is 1.8.", "For light polarised in the direction in which the crystal conducts best, the ε₂ of the transitions between bands is already over 1 at 0.3 eV, the lowest energy that is looked at, so no onset is given. A clear window, in which it stays under 1 just above the plasmon, is looked for only where the plasmon lies under 5 eV.", "The absorption of a small sphere of it in water has no strong, clear peak between 0.5 and 5 eV, but rises to 84 μm² per μm³ by 5 eV. The sphere's plasmon needs ε₁ near −3.5 and a small ε₂."]}, "run_times": {"this_property": ["r²SCAN single point with independent-particle optics (12 atoms, 300 k-points, 180 bands, k·p interpolation between the k-points): 71 s on 16 vCPUs (AMD EPYC)."]}}